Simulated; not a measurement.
{"step": "Cu(hfac)(cod)* → Cu(hfac)* + cod*", "covered_by": "Cu*, 40 in the cell, or 21.9 a nm²", "abbreviations": {"cod": "1,5-cyclooctadiene, C8H12", "hfac": "hexafluoroacetylacetonate, C5HO2F6"}, "face": "θ-CuAl₂(001)", "about": "Part of a network of reactions for the thermal atomic layer deposition of CuAl2 on itself. The slab was cut from the crystal at rev-vdW-DF2's lattice (a = 6.044, c = 4.870 Å), and is 7.1 Å thick, with its lowest 55% of atoms held and Al outermost. In rev-vdW-DF2 it had the lowest surface energy of 29 endings of 9 low-index faces that aren't polar, each in its smallest cell, at chemical potentials midway between those of the film's equilibria with its two neighbouring solids. In rev-vdW-DF2's tests of this slab with Cl, CO and an adatom, a finer k-mesh than the energies' moved an energy of adsorption by up to 0.07 eV (5.8%), a wider cell (where the site was the same) by 0.02 eV (1.8%), and more held layers by 0.10 eV (8.0%), where the percentages are of those energies' mean size. The film is taken to be this form of the crystal, though it may grow in another, or be amorphous.", "method": "Plane-wave PAW DFT in our DFT code. rev-vdW-DF2 made the structures and vibrations, from starts that learned potentials proposed, and r²SCAN+rVV10, optB88-vdW and RPBE are single points on those structures. optB88-vdW is close kin to rev-vdW-DF2, so their agreement shows little. RPBE has no dispersion, so it binds large fragments too weakly, to the slab and to each other. A star marks what is adsorbed. Energies are electronic, with no zero-point energy unless they say so. PET-MAD ran with D3 dispersion. The slab is Al80Cu30, with its lowest 60 atoms held, in a cell of 1.83 nm² by 30 Å, with a dipole correction. Its k-mesh is 2×2 shifted for structures and 3×3 for energies, which are extrapolated from a Gaussian smearing of 0.2 eV. Each energy had a search for lower electronic states. rev-vdW-DF2's also tested for a magnet, and the other methods have spin only where it found one. In a bond or a structure the slab's atoms are marked (s) and the layer's (l), and z is from the slab's highest atom under the layer alone. Atoms count as bonded within 1.22 times the sum of their covalent radii plus 0.1 Å, and hollows of different stacking aren't told apart. Wavenumbers are with the slab held still, so by the reduced mass the stretch of a bond to one of its atoms is too low, by up to about half where that atom is much the lighter. The layer is held still too, so the stretch of a heavy atom's bond to one of its light atoms can be several times too low. The layer serves as the surface. Its atoms stay near their places in the lowest arrangement found in which all touch the slab, and none of the slab's moves by over about 1.8 Å. Each energy is taken against that layer alone. Whatever the equation names is added to the whole layer. Whether such a layer would form, or last at a process's temperature, isn't tested here. Each reactant and product is at its lowest found, in a cell of its own with the whole layer. But Cu(hfac)(cod)* was sought by landing the free molecule, so a lower form may lie behind a barrier. A path may pass through such a form, and the values still count from the given one.", "the_layer_alone_in_rev-vdW-DF2": {"copies_by_their_bonds": {"Cu to 1 Al": 15, "Cu to 4 Al": 12, "Cu to 6 Al and 2 Cu": 3, "Cu to 2 Al": 3, "Cu to 3 Al and 1 Cu": 2, "Cu to 3 Al": 2, "Cu to 7 Al and 2 Cu": 1, "Cu to 6 Al and 1 Cu": 1, "Cu to 6 Al": 1}, "contacts_of_bonding_length_between_copies": {"Cu–Cu": 100}, "it_rebuilds_the_face": "It moves atoms of the slab by up to about 1.6 Å."}, "search": "The learned potential PET-MAD began 32 scans, and refined the lowest. Another search began from a low pose of Cu(hfac)(cod)* that DFT had relaxed. DFT tried only the lowest few paths, and a lower one may exist. Moves between sites are taken to be faster than the step.", "known_errors": ["Against 15 barriers of small molecules on Ru, Rh, Ir and NiAl, derived from measurements (three are those of functionals that match molecular beams, one of them RPBE), the mean absolute error was 0.41 eV (46% of the mean size) in rev-vdW-DF2, 0.50 (55%) in r²SCAN+rVV10, 0.35 (39%) in optB88-vdW and 0.16 (18%) in RPBE. On average rev-vdW-DF2 put the 7 from the gas 0.56 eV (77%) too low, the 5 splittings on the surface 0.29 eV (31%) too low and the 3 recombinations 0.28 eV (22%) too high. In rev-vdW-DF2, 29 differences between them of over 0.2 eV (0.87 on average) were 58% off, and 86% had the right sign. So rev-vdW-DF2 missed our pass mark (0.2 eV and 25%, with differences under 50% off and 85% right in sign). RPBE met it. Trends between faces are barely tested. No measured case had a halogen, a precursor or a large ligand, or was on Mo or a silicide.", "In all 26 whole reactions that were checked against tabulated enthalpies (of metal halides, carbonyls and RuO₄), all four methods put the way from the gaseous precursor to the film too far uphill, by a mean 1.6 to 1.9 eV a molecule (47% to 57% of the mean size). Their spread doesn't show this error, and how it's shared among the steps is unknown.", "That check is of clean faces. Among spectators only two values were checked, water's binding among O on Ru and CO's barrier to burning among O on Rh (with 0.44 of a layer, against the measured 0.5), and the mean absolute error was 0.18 eV (20% of the mean size) in rev-vdW-DF2, 0.33 (37%) in r²SCAN+rVV10, 0.18 (21%) in optB88-vdW and 0.27 (30%) in RPBE. These are too few for a pass.", "A lower arrangement may exist. A fragment that is no step's reactant has seldom had such a start.", "Of 161 random states and tops on covered faces, a search twice as long from another seed found one lower by over 0.1 eV for 29 (18%), by 1.12 eV at most, and only a higher one for 25. It found one for 1 of the 2 that had none.", "In 14 random cases with no spin in the narrower cells, VASP's r²SCAN+rVV10 gave the saddles' heights over their two ends within 0.008 eV of this program's on average (1.0% of their mean size), and 0.04 eV at worst."], "outcome": "On the lowest proposed path DFT couldn't converge this step's saddle, so the barrier is only an estimate, which may be too high or too low. The top is no stationary point: DFT relaxed it with its reacting coordinates held where PET-MAD's path was highest, and with springs on any other bond within the adsorbate that was about to part. ", "top_above_the_free_molecule_eV": {"clean": {"r²SCAN+rVV10": -2.39, "optB88-vdW": -2.69, "RPBE": -0.22}}, "in_rev-vdW-DF2": {"apart": {"Cu(hfac)(cod)*": "Cu to 4 Cu; O to 1 Cu; C to 1 Cu"}, "at_the_top": {"bonds_to_the_slab_Å": {"Cu1–Cu(l)": [2.5, 2.53, 2.63, 2.79], "O22–Cu(l)": [2.11], "C24–Cu(l)": [2.15], "C26–Cu(l)": [2.22], "O27–Cu(l)": [2.02]}, "own_bonds_Å": {"C2–C4": 1.35, "C4–C6": 1.51, "C6–C9": 1.53, "C9–C12": 1.5, "C12–C14": 1.34, "C14–C16": 1.51, "C2–C19": 1.5, "C16–C19": 1.54, "Cu1–O22": 2.21, "O22–C23": 1.28, "C23–C24": 1.41, "C24–C26": 1.44, "Cu1–O27": 2.1, "C26–O27": 1.32, "C26–C28": 1.53, "C28–F29": 1.36, "C28–F30": 1.35, "C28–F31": 1.35, "C23–C32": 1.54, "C32–F33": 1.36, "C32–F34": 1.35, "C32–F35": 1.36}, "bader_charge_e": -0.71, "bader_charges_e": {"C2": -0.07, "C4": -0.07, "C6": 0.04, "C9": 0.04, "C12": -0.03, "C14": -0.04, "C16": 0.06, "C19": 0.05, "O22": -1.12, "C23": 0.8, "C24": -0.12, "C26": 0.6, "O27": -1.09, "C28": 1.74, "F29": -0.62, "F30": -0.64, "F31": -0.64, "C32": 1.72, "F33": -0.64, "F34": -0.64, "F35": -0.62}, "work_function_eV": {"the_layer_alone": 4.74, "with_it": 4.64}, "wavenumbers_cm-1": "32 33 37 45 48 51 54 61 63 68 73 77 89 94 112 125 142 150 156 183 217 233 241 253 261 273 311 322 336 340 343 360 428 442 449 467 496 507 545 558 593 624 632 658 666 702 708 709 773 775 811 815 830 867 878 907 962 979 987 993 1003 1014 1044 1052 1058 1080 1088 1102 1119 1134 1169 1173 1202 1217 1231 1253 1259 1299 1305 1315 1335 1346 1377 1389 1392 1409 1420 1425 1458 1465 1626 1668 2758 2886 2905 2911 2935 2948 2960 2972 2976 3006 3030 3050 3092"}}, "notes": ["The two faces' tops are bound in unlike ways, so their difference includes a change of path.", "In RPBE the reactant lies above the free molecule at this structure, so barriers and rates from that state mean little there."], "doubts": ["Some of these results are doubtful; see the notes after them."], "notes_on_the_results": {"doubts": ["Cu(hfac)(cod)* moves distant atoms of the slab or the layer by up to 0.94 Å, so its energy may include a change of the face itself.", "In rev-vdW-DF2 1 of 5 starts of Cu(hfac)(cod)* didn't stay as they were. The lowest of those moved an atom of the surface by 1.9 Å, 0.06 eV above the given state.", "On PET-MAD 15 of 112 starts of Cu(hfac)(cod)* broke up, so it may split as it lands. Its state is only the lowest that stayed whole.", "In rev-vdW-DF2 4 of 5 starts of Cu(hfac)(cod)* on the clean face didn't stay as they were. The lowest of those became Cu(cod)* + hfac*, 0.62 eV below the given state, which may be short-lived.", "On PET-MAD 19 of 112 starts of Cu(hfac)(cod)* on the clean face broke up, so it may split as it lands. Its state is only the lowest that stayed whole.", "The layer itself may not last. In rev-vdW-DF2 a structure of it in which one of the slab's atoms left its site lay 0.98 eV lower, and was set aside."]}, "run_times": ["a search for a fragment's layers with the learned potential PET-MAD (153 atoms): 6,309 s on 16 vCPUs (AMD EPYC).", "anneals by molecular dynamics, and relaxations with a learned potential, and not DFT (150 atoms): 49 s on one shared H100.", "relaxations with a learned potential, and not DFT (150 atoms): 2 s on one shared H100.", "rev-vdW-DF2 relaxation of a slab in our DFT code, 4 runs (150 atoms): 393 to 1,062 s each on 16 vCPUs (AMD EPYC, Intel Xeon).", "a run of our DFT code that needed more memory, 3 runs (150 to 185 atoms): 297 to 433 s each on 16 vCPUs (AMD EPYC, Intel Xeon).", "rev-vdW-DF2 single point on a slab in our DFT code, with a search for lower electronic states, 3 runs (150 to 185 atoms): 284 to 396 s each on 32 vCPUs (AMD EPYC, Intel Xeon).", "a search for a fragment's poses with the learned potential PET-MAD (185 atoms): 3,060 s on 16 vCPUs (AMD EPYC).", "a search for a step's saddles with the learned potential PET-MAD, 2 runs (185 atoms): 3,829 to 6,250 s each on 16 vCPUs (Intel Xeon).", "rev-vdW-DF2 search for a saddle and its ends in our DFT code, with the learned potential PET-MAD choosing the steps, 2 runs (185 atoms): 4,082 to 6,881 s each on 16 vCPUs (AMD EPYC, Intel Xeon).", "r²SCAN+rVV10 single point on a slab in our DFT code, with a search for lower electronic states, 2 runs (150 to 185 atoms): 408 to 1,049 s each on 16 vCPUs (AMD EPYC, Intel Xeon).", "optB88-vdW single point on a slab in our DFT code, with a search for lower electronic states, 2 runs (150 to 185 atoms): 149 to 327 s each on 16 vCPUs (AMD EPYC, Intel Xeon).", "RPBE single point on a slab in our DFT code, with a search for lower electronic states, 2 runs (150 to 185 atoms): 150 to 203 s each on 16 vCPUs (AMD EPYC, Intel Xeon).", "rev-vdW-DF2 single point on a slab in our DFT code, with a search for lower electronic states (150 atoms): 217 s on 16 vCPUs (Intel Xeon).", "rev-vdW-DF2 force constants of an adsorbate by finite differences in our DFT code, 6 runs (185 atoms): 1,551 to 3,736 s each on 16 vCPUs (AMD EPYC, Intel Xeon)."]}